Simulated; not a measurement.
{"formula": "Ba2Cu2In", "space_group": "C2/c", "property": "relaxed structure and formation energy", "method": {"name": "r²SCAN", "program": "dft", "known_error": "On alloys and other crystals with few anions or none in our tests, it missed measured formation enthalpies by 0.05 eV per atom and volumes by 1.5% on average. Its competing phases and elements may have used any of our builds. Put on one zero, their energies agreed within 0.13 meV per atom in nine of ten, but about one magnetic run in fifty ended in another state."}, "notes": ["A learned potential took the relaxation's first steps, and DFT finished it. No distortion of lower symmetry was looked for, except any that an order of spins or orbitals brings, so the crystal may be unstable against one.", "The hull is built from a list of measured and predicted phases of these elements, in the same method. Most of those were relaxed by a learned potential and then loosely by DFT, which in a few left the potential's cell as it was.", "In our tests the cohesive energies of 22 transition metals missed by 0.4 eV per atom on average, and a compound carries its elements' errors in proportion.", "The states at the Fermi level are averaged over about 0.1 eV.", "The formation energy is relative to bcc Ba, fcc Cu and tetragonal In.", "Our list of phases has no other structure of this formula, so none was compared."], "values": {"formation_energy_eV_per_atom": -0.172, "energy_above_hull_meV_per_atom": 91, "cohesive_energy_eV_per_atom": 3.02, "band_gap_eV": 0.0, "states_at_fermi_level_per_eV_per_atom": 0.65, "unenhanced_sommerfeld_coefficient_mJ_per_K2_per_mol_of_atoms": 1.54, "density_g_per_cm3": 6.07, "volume_Å3_per_atom": 28.28, "magnetic_order": "none", "dimensions_of_bonding": 3, "is_polar": false, "nearest_neighbours_Å": {"Cu–Cu": 2.56, "Cu–In": 2.88, "Ba–Cu": 3.32}, "neighbours": {"Ba": "6 Cu at 3.32 to 3.42 Å, 4 In at 3.61 to 3.83 Å and 5 Ba (1 at 3.94, 1 at 3.96 and 3 at 4.01 Å)", "Cu": "1 Cu at 2.56 Å, 2 In at 2.88 and 3.02 Å and 6 Ba at 3.32 to 3.42 Å", "In": "4 Cu (2 at 2.88 and 2 at 3.02 Å) and 8 Ba at 3.61 to 3.83 Å"}, "lowest_mixture_of_other_formulas": [{"formula": "BaCu13", "space_group": "Fm-3c", "share_of_atoms": 0.431, "formation_energy_eV_per_atom": -0.011, "structure_is_from": "the Materials Project"}, {"formula": "Ba28In11", "space_group": "Imm2", "share_of_atoms": 0.388, "formation_energy_eV_per_atom": -0.395, "structure_is_by_analogy": true}, {"formula": "BaIn", "space_group": "Cmcm", "share_of_atoms": 0.181, "formation_energy_eV_per_atom": -0.579, "structure_is_from": "the Materials Project"}], "energy_above_that_mixture_meV_per_atom": 91}, "structure": {"cell": {"a": 10.688, "b": 6.264, "c": 8.723, "beta": 104.41}, "sites": [["Ba", "8f", 0.1463, 0.1503, 0.1439], ["Cu", "8f", 0.1467, 0.3556, 0.4959], ["In", "4e", 0, 0.6287, 0.25]], "relaxed_in": "r²SCAN", "before_relaxation": {"source": "a calculated one from the Alexandria database", "space_group": "C2/c", "cell": {"a": 10.858, "b": 6.307, "c": 8.796, "beta": 104.39}, "sites": [["Ba", "8f", 0.147, 0.1473, 0.1447], ["Cu", "8f", 0.1461, 0.3545, 0.497], ["In", "4e", 0, 0.6273, 0.25]]}}, "notes_on_the_results": {"notes": ["No lower state came from starting with parallel spins."]}, "run_times": {"relaxation_and_ground_state": ["The learned potential PET-MAD, first guess at the structure, which DFT may not use (10 atoms): 13 s on 4 vCPUs (Intel Xeon).", "r²SCAN single point, 2 runs (10 atoms): 11 s (30 k-points, spin-polarised) and 13 s (128 k-points, light settings) on 4 vCPUs (Intel Xeon).", "r²SCAN single point, 3 runs (10 atoms): from 8 s (128 k-points, spin-polarised, light settings) to 15 s (320 k-points) on 16 vCPUs (Intel Xeon), summing to 34 s.", "r²SCAN relaxation (10 atoms, 144 k-points, 5 steps): 15 s on 16 vCPUs (Intel Xeon).", "r²SCAN single point with band energies (10 atoms, 192 k-points, bands at 226 k-points): 18 s on 16 vCPUs (Intel Xeon).", "Together these used 20 vCPU-minutes."]}}